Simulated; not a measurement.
{"formula": "Ca2RhCu", "space_group": "Amm2", "property": "plasma frequency and Fermi velocity", "method": {"name": "r²SCAN", "program": "The DFT code and BoltzTraP2 26.3.1", "known_error": "In our tests on 28 metals, its plasma frequencies missed the measured ones by 13% in the median and were mostly too high, most of all in the magnets Fe and FeSn, at 1.7 and 2.6 times the measured."}, "notes": ["BoltzTraP2 interpolated the bands from 2555 irreducible k-points. The sums over the Fermi surface are at 300 K, without spin–orbit coupling. The plasma frequency is Drude's, unscreened. All electrons are taken to have one mean free path λ, which isn't calculated. Correlations that make electrons heavier are left out."], "values": {"plasma_frequency_eV": 2.24, "rms_fermi_velocity_1e5_m_per_s": 3.48, "resistivity_times_mean_free_path_1e-16_ohm_m2": 38.3, "lowest_plasma_frequency_eV": 2.12, "highest_plasma_frequency_eV": 2.38, "resistivity_times_mean_free_path_along_best_axis_1e-16_ohm_m2": 32.2, "resistivity_times_mean_free_path_along_worst_axis_1e-16_ohm_m2": 55.3}, "structure": {"cell": {"a": 4.19, "b": 4.15, "c": 10.48}, "sites": [["Ca", "2a", 0, 0, 0], ["Ca", "2b", 0.5, 0, 0.283], ["Rh", "2a", 0, 0, 0.7015], ["Cu", "2b", 0.5, 0, 0.582]], "relaxed_in": "r²SCAN", "starting_structure": "a calculated one from the Alexandria database"}, "ground_state": {"method": "r²SCAN", "program": "dft", "energy_above_hull_meV_per_atom": 44, "magnetic_order": "none"}, "notes_on_the_results": {"notes": ["The plasma frequency is 2.38 eV along c, 2.22 along a and 2.12 along b, with a root mean square of 2.24. On their own k-mesh, these sums have 0.36 states per eV and atom at the Fermi level.", "The resistivity times λ is 32.2 × 10⁻¹⁶ Ω m² along a, 34.4 along c and 55.3 along b, with a harmonic mean of 38.3."]}, "run_times": {"this_property": ["r²SCAN single point with band energies, 5 runs (4 atoms, 480 k-points): from 27 s (bands at 150 k-points) to 36 s (bands at 320 k-points) on 4 vCPUs (Intel Xeon), summing to 2.6 min.", "r²SCAN single point with band energies, 3 runs (4 atoms, 480 k-points): from 8 s (bands at 1,278 k-points) to 9 s (bands at 980 k-points) on 16 vCPUs (AMD EPYC), summing to 25 s.", "BoltzTraP2, band interpolation and Boltzmann transport, 4 runs (4 atoms, 4 bands): from 4 s (150 irreducible k-points) to 40 s (2,555 irreducible k-points) on 4 vCPUs (AMD EPYC), summing to 54 s.", "Together these used 21 vCPU-minutes."]}}